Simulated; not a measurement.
{"formula": "AgRhF5", "space_group": "C2/c", "property": "vacancy", "of": {"defect": "Rh vacancy", "charge": 0}, "method": {"name": "r²SCAN supercell, relaxed in a fixed cell", "program": "dft", "known_error": "In 25 pure metals the vacancy's energy was 0.3 eV from the measured one on average and up to 1.1 eV off, and five vacancies other than O's in compounds with a gap were 0.2 to 1.1 eV too low; no alloy or metallic compound was checked, and of magnetic compounds only two oxides, whose O vacancies were 0.3 and 0.9 eV too high."}, "notes": ["Only the neutral defect was calculated, though in a crystal with a gap a charged one may cost less.", "The remaining notes are on the crystal's structure and ground state.", "r²SCAN can choose the wrong magnetic order, or give one to a crystal that really has none."], "caution": "Some of these results are doubtful; see the notes after them.", "values": {"formation_energy_with_its_atom_put_in_its_element_eV": null, "element_as": null, "change_of_net_moment_muB": null}, "structure": {"cell": {"a": 8.674, "b": 6.708, "c": 7.483, "beta": 112.02}, "sites": [["Ag", "4e", 0, 0.4733, 0.25], ["Rh", "4a", 0, 0, 0], ["F", "4e", 0, 0.0986, 0.25], ["F", "8f", 0.0654, 0.2689, 0.979], ["F", "8f", 0.2249, 0.0834, 0.6255]], "relaxed_in": "r²SCAN", "starting_structure": "a calculated one from the Alexandria database"}, "ground_state": {"method": "r²SCAN", "program": "dft", "energy_above_hull_meV_per_atom": 15, "magnetic_order": "ferromagnetic", "kind_of_order_is_decided_in_this_method": false}, "notes_on_the_results": {"notes": ["Another defect let the crystal relax to a form that is 5 meV per atom lower, so the crystal is unstable at 0 K, and these numbers are for the undistorted form.", "Its energy isn't settled. Of the 31 atoms over 5.1 Å away, it moves 13 by more than the 0.5 Å that is allowed. The largest such move is F's 1.48 Å, so the supercell may be too small for it, or the crystal unstable. In a supercell of 70 atoms that repeats every 10.0 Å, the calculation gave 4.39 eV for the vacancy, against fcc Rh (space group Fm-3m). The cell's net moment changed by +1.00 μB. A lone vacancy's energy in this crystal may be very different, so nothing here counts as a value. A learned potential (PET-OMat) gave DFT its first guess. Seven further starting structures for DFT had a new bond between two of the vacancy's anions, or one anion moved into the empty site. One of the second kind gave the lowest form.", "The remaining notes are on the crystal's structure and ground state.", "Another structure of this formula, one built by analogy with a form of AgCoF₅, in space group C2/c too but with its atoms arranged differently, lies 8 meV per atom below the crystal.", "The magnetic order is undecided, since the lowest states are too close to rank with confidence.", "The gap depends on the order: in r²SCAN and on the same k-points, another state, with opposed spins and no net moment, has a gap that is 0.17 eV wider.", "Without a U, the gap in r²SCAN of a compound with moments on an open d shell can be several times too narrow.", "The ground state leaves out spin–orbit coupling, which is strong on Rh, and can change or remove the moments, and with them the order and any gap."]}, "run_times": {"this_property": ["The learned potential PET-OMat, relaxations of a supercell with a vacancy (69 atoms, 1 defect position): 3.0 min on 16 vCPUs (Intel Xeon).", "r²SCAN relaxation in a fixed cell, 17 runs (18 k-points, spin-polarised): from 57 s (69 atoms, 5 steps) to 20 min (69 atoms, 18 steps) on 16 vCPUs, summing to 1.8 h.", "r²SCAN single point, 23 runs (spin-polarised): from 37 s to 4.5 min (both of those: 69 atoms, 18 k-points) on 16 vCPUs, summing to 41 min.", "r²SCAN single point (14 atoms, 90 k-points, spin-polarised): 37 s on 4 vCPUs (Intel Xeon).", "Together these used 40 vCPU-hours.", "Its runs, timed or not, include those on the perfect crystal, but not any shared ones behind its element's energy."]}}